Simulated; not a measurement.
{"formula": "SrCoRuAs2", "space_group": "I-4m2", "property": "orbital make-up of the electronic states", "method": {"name": "r²SCAN, with Löwdin's projections of the states", "program": "our DFT code", "known_error": "In our tests on 61 crystals, our DFT code and VASP agreed within 0.05 eV on a centre and 1 point on a share nine times in ten, but another choice of orbitals often changes a share by 10 to 60% of itself, and typically moves a centre by 0.1 eV, or by 0.3 for an early metal's d and 0.7 for a metal's p."}, "notes": ["Our DFT code projects the states on free atoms' orbitals, made orthogonal by Löwdin's method, and our own script averages over energy, so counts and shares are approximate.", "A shell's centre is the mean energy of the middle 80% of its filled states, over all its element's atoms, and its marks are the means around their 10% and 90% points. Its count includes its share of the bonds, so a formally empty shell has one too.", "Energies are from the Fermi level, and states are counted down to −12 eV, or −17 for As 4s and As 4p. A shell may have gaps between its marks, so its centre is a mean and needn't be a level. Weight in a distant band can pull a mark far out, and the centre too.", "Densities of states are of both spins, and are converged to about 5%, except beside narrow peaks and in dips. Those at the Fermi level are averaged over about 0.1 eV, so beside a steep edge they take in its tail.", "The rest of the states lies in shells that aren't named, such as most elements' outer s, or in no orbital, as between the atoms. Most metals' empty p shells aren't projected on, so their neighbours' counts and shares take in part of that weight.", "The empty d shell of Sr is projected on for the shares, and not for the counts.", "The d shell of Sr is wide enough to take in part of the neighbours' states, so its weight at the Fermi level can be too high.", "The remaining notes are on the crystal's structure and ground state.", "r²SCAN puts the magnetic metals Cr, Fe and Co too low in energy beside many of their compounds, so one that has been made can seem unstable, most of all where that element is among its competing phases."], "structure": {"cell": {"a": 3.969, "c": 12.112}, "sites": [["Sr", "2a", 0, 0, 0], ["Co", "2c", 0, 0.5, 0.25], ["Ru", "2d", 0, 0.5, 0.75], ["As", "4e", 0, 0, 0.3568]], "relaxed_in": "r²SCAN", "starting_structure": "a calculated one, made by putting other elements into a structure from the Materials Project or the Crystallography Open Database and relaxing it with the learned potential PET-OMat"}, "values": {"filled_shells": {"Co 3d": {"electrons_per_atom": 8.0, "centre_eV": -1.75, "lower_mark_eV": -3.8, "upper_mark_eV": -0.8}, "Ru 4d": {"electrons_per_atom": 7.4, "centre_eV": -2.97, "lower_mark_eV": -5.3, "upper_mark_eV": -1.0}, "As 4s": {"electrons_per_atom": 1.7, "centre_eV": -12.03, "lower_mark_eV": -12.7, "upper_mark_eV": -7.7}, "As 4p": {"electrons_per_atom": 3.8, "centre_eV": -4.26, "lower_mark_eV": -5.8, "upper_mark_eV": -1.8}}, "states_at_the_fermi_level_per_eV_per_atom": 0.4, "mean_states_per_eV_per_atom_in_ranges_from_the_fermi_level": {"−1.5 to 0 eV": 0.93, "−0.3 to 0 eV": 0.34, "0 to 0.3 eV": 0.41, "0 to 1.5 eV": 0.67}, "shares_at_the_fermi_level_percent": {"Co 3d": 26, "Ru 4d": 22, "As 4p": 21, "Sr 4d": 20, "As 4s": 2, "the rest": 10}, "states_at_the_fermi_level_per_eV_per_atom_of_its_element": {"Sr 4d": 0.39, "Co 3d": 0.51, "Ru 4d": 0.44, "As 4s": 0.016, "As 4p": 0.2}}, "ground_state": {"method": "r²SCAN", "program": "our DFT code", "energy_above_hull_meV_per_atom": 21, "magnetic_order": "none"}, "notes_on_the_results": {"notes": ["Within 1.5 eV of the Fermi level the density of states, per eV and atom and averaged over about 0.1 eV, is highest (1.82) at −1.30 eV. It stays above half of that from −1.83 to −0.88 eV, which reaches beyond those 1.5 eV. Within 1.5 eV of the Fermi level it is lowest (0.33) at −0.20 eV."]}, "run_times": {"this_property": ["Our DFT code, r²SCAN single point with density of states, 2 runs (5 atoms, 10×10×10 k-mesh, 17×17×17 k-mesh for the density of states): 67 to 75 s each on 4 vCPUs (AMD EPYC).", "Of these, the runs added for the analysis of the shells (methods run: r²SCAN) used 5.0 vCPU-minutes.", "Of these, the runs added for the analysis of the Fermi level (methods run: r²SCAN) used 4.5 vCPU-minutes.", "A calculation may also rest on runs that weren't added for it."]}}